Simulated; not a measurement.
{"formula": "Na2MgNpSe4", "space_group": "P2/m", "property": "electric field gradients and quadrupole couplings", "method": {"name": "r²SCAN", "program": "dft", "known_error": "In our tests on 74 crystals, none a known magnet or with a U, 83 quadrupole couplings lay typically 10% from the measured ones, but small ones can be far off, and in four salts with nearly degenerate d orbitals Fe's Mössbauer splittings were mostly 1.6 to 3 times too large."}, "notes": ["The gradients are for atoms at rest. Vzz is the tensor's principal value of largest size. A coupling is the size of eQVzz/h, for the isotope's tabulated quadrupole moment Q (Stone, IAEA, INDC(NDS)-0833, 2021). A site's number counts its element's sites in the structure's order.", "Spin–orbit coupling is left out, which can move the gradients at and beside Np. In our tests it moved some heavy elements' by next to nothing, and Bi's in Bi₂Se₃ by over half.", "The gradients are those of the magnetic state, whose order, uneven filling of the orbitals or slight distortion can give a site a gradient or an asymmetry that the structure's symmetry forbids. Where it makes a site's atoms differ, the largest is given. An NQR line leaves out the hyperfine field of that order, which would split it.", "The remaining notes are on the crystal's structure and ground state.", "A partly filled 5f shell has several states in r²SCAN, and a calculation can end in one that is up to 0.1 eV per atom above the lowest, with another gap and another ranking of the magnetic orders.", "The ground state's moments on neptunium are the spins alone, without the orbital moments that spin–orbit coupling brings. The real moments on neptunium, and their order, may be quite different, or they may vanish.", "r²SCAN puts the filled 5f levels of neptunium too high and the empty ones too low, so the real gap may be much wider than r²SCAN's.", "r²SCAN can choose the wrong magnetic order, or give one to a crystal that really has none."], "caution": "Some of these results are doubtful; see the notes after them.", "values": {"sites": {"Na1": {"Vzz_1e21_V_per_m2": -0.22, "asymmetry": 0.07, "Vzz_axis": "along c", "isotope": "23Na", "quadrupole_coupling_size_MHz": 0.56, "highest_NQR_line_MHz": 0.28}, "Na2": {"Vzz_1e21_V_per_m2": -0.21, "asymmetry": 0.2, "Vzz_axis": "at 43° to its shortest bond (to Se)", "isotope": "23Na", "quadrupole_coupling_size_MHz": 0.517, "highest_NQR_line_MHz": 0.26}, "Mg": {"Vzz_1e21_V_per_m2": -0.22, "asymmetry": 0.86, "isotope": "25Mg", "quadrupole_coupling_size_MHz": 1.07, "highest_NQR_line_MHz": 0.289}, "Np": {"Vzz_1e21_V_per_m2": null}, "Se1": {"Vzz_1e21_V_per_m2": 1.61, "asymmetry": 0.46}, "Se2": {"Vzz_1e21_V_per_m2": 0.64, "asymmetry": 0.51}}}, "structure": {"cell": {"a": 6.945, "b": 4.109, "c": 7.29, "beta": 108.64}, "sites": [["Na", "1a", 0, 0, 0], ["Na", "1e", 0.5, 0.5, 0], ["Mg", "1f", 0, 0.5, 0.5], ["Np", "1g", 0.5, 0, 0.5], ["Se", "2m", 0.2374, 0, 0.7204], ["Se", "2n", 0.2531, 0.5, 0.2693]], "relaxed_in": "r²SCAN", "starting_structure": "a calculated one from the Alexandria database"}, "ground_state": {"method": "r²SCAN", "program": "dft", "energy_above_hull_meV_per_atom": 15, "magnetic_order": "antiferromagnetic"}, "notes_on_the_results": {"notes": ["In 10²¹ V/m², Vzz comes out as +7.56 (asymmetry 0.64) at Np. That isn't given as a value, since the f shell may be partly filled, and this calculation can't be relied on for which of its orbitals are filled.", "Where the asymmetry is near 1, Vzz's sign and axis say little."]}, "run_times": {"this_property": ["r²SCAN single point with electric field gradients (16 atoms, 100 k-points, spin-polarised): 88 s on 16 vCPUs (Intel Xeon)."]}}